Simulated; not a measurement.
{"formula": "SrPdAgGe2", "space_group": "I-4m2", "property": "surface energy and work function", "of": {"face": "(1 0 1)", "terminations": ["half a plane of Sr, with Pd at 1.02 Å beneath it as cut", "half a plane of Sr, with Ag at 1.02 Å beneath it as cut"]}, "method": {"name": "r²SCAN on a slab", "program": "dft", "known_error": "In our r²SCAN tests, work functions were 0.2 eV too low on average and up to 0.7 (37 faces of 16 crystals), and five elements' mean surface energies within 21% of measurement; compounds' are untested."}, "notes": ["The surface stress is rough: in our test on one face of a metal, it went from 0.8 to 1.9 N/m with the mesh and the thickness.", "The cut leaves half of one plane on each side, and a face that ends in a whole plane can have very different values.", "The cut breaks 15.9 Sr–Ge (3.39 Å), 8.0 Pd–Ag (3.15 Å), 8.0 Sr–Ag (3.42 Å), 8.0 Sr–Pd (3.42 Å), 4.0 Ag–Ge (2.59 Å) and 4.0 Pd–Ge (2.59 Å) bonds per nm², for the two new faces together.", "The slab's two sides differ, so its energy and stress are their means, and any pair of numbers is in the order of the terminations.", "The slab is bare and stoichiometric. A learned potential (PET-OMat) chose its cut and starting positions, from which r²SCAN relaxed it, with its middle held. A reconstruction may have been missed, and no other thickness was tried."], "structure": {"cell": {"a": 4.452, "c": 10.378}, "sites": [["Sr", "2a", 0, 0, 0], ["Pd", "2c", 0, 0.5, 0.25], ["Ag", "2d", 0, 0.5, 0.75], ["Ge", "4e", 0, 0, 0.3785]], "relaxed_in": "r²SCAN", "starting_structure": "a calculated one from the Alexandria database", "slab": {"atoms": 40, "thickness_A": 16.4, "surface_cell": {"a": 6.07, "b": 8.74, "gamma": 108.7}}}, "values": {"mean_surface_energy_J_per_m2": 0.94, "work_function_eV": [2.71, 2.62], "mean_tensile_surface_stress_averaged_over_directions_N_per_m": 0.8, "outer_atoms_move_out_from_slab_middle_A": [{"Sr": -0.21}, {"Sr": -0.25}]}, "ground_state": {"method": "r²SCAN", "program": "dft", "energy_above_hull_meV_per_atom": 31, "magnetic_order": "none"}, "notes_on_the_results": {"notes": ["Another cut of this face gives 0.95 J/m², as the mean of its two sides."]}, "run_times": {"this_property": ["The learned potential PET-OMat, first guess at the structure, which DFT may not use (5 atoms): 7 s on 4 vCPUs (Intel Xeon).", "The learned potential PET-OMat, screening and relaxations of candidate slabs, 4 runs (at most 112 atoms): from 50 s (1 face) to 4.1 min (13 faces) on 16 vCPUs (AMD EPYC), summing to 7.1 min.", "r²SCAN relaxation in a fixed cell, 6 runs (cell with vacuum): from 64 s (30 atoms, 36 k-points, 4 steps) to 6.2 min (40 atoms, 30 k-points, 4 steps) on 16 vCPUs, summing to 17 min.", "r²SCAN single point, 9 runs: from 27 s (10 atoms, 1,053 k-points) to 2.5 min (40 atoms, 63 k-points, cell with vacuum) on 16 vCPUs, summing to 11 min.", "r²SCAN single point, 2 runs (5 atoms): 84 s (2,025 k-points) and 2.0 min (2,704 k-points) on 4 vCPUs.", "Together these used 9.4 vCPU-hours.", "These runs were for 6 cuts of its faces together."]}}